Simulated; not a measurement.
{"formula": "AgInSeS", "space_group": "Cc", "property": "surface energy and band edges", "of": {"face": "(1 1 0)", "terminations": ["S, with In at 0.58 Å, S at 1.19 Å and In at 1.91 Å beneath it as cut", "Ag, with Se at 0.88 Å beneath it as cut"]}, "method": {"name": "r²SCAN+rVV10 on a slab, with HSE06 for the band edges that are marked so", "program": "dft", "known_error": "In our tests on ten faces, ionisation energies were on average 0.4 eV off in HSE06 and 0.8 in r²SCAN, and up to 1.1 and 1.7 too low (MgO), and seven faces' affinities 0.3 and 0.4 eV off on average, and up to 0.9 and 1.2; the surface energy is untested."}, "notes": ["The cut breaks 7.7 Ag–S (2.50 to 2.54 Å) and 2.6 In–Se (2.58 Å) bonds per nm², for the two new faces together.", "The slab's two sides differ, so its energy and stress are their means, and any pair of numbers is in the order of the terminations.", "The slab is bare and stoichiometric. A learned potential (PET-OMat) chose its cut and starting positions, from which r²SCAN+rVV10 relaxed it, with its middle held. A reconstruction may have been missed.", "The remaining notes are on the crystal's structure and ground state.", "r²SCAN+rVV10 puts Cu's and Ag's filled d levels too high, so such a compound's gap is typically 0.6 to 1.1 eV too narrow, and can close."], "caution": "Some of these results are doubtful; see the notes after them.", "values": {"mean_surface_energy_J_per_m2": 0.52, "ionisation_energy_eV": [5.98, 5.52], "electron_affinity_eV": [5.36, 4.91], "ionisation_energy_hse06_eV": [6.38, 5.86], "electron_affinity_hse06_eV": [5.15, 4.64], "mean_tensile_surface_stress_averaged_over_directions_N_per_m": 0.0, "outer_atoms_move_out_from_slab_middle_A": [{"S": -0.07}, {"Ag": -1.08}]}, "structure": {"cell": {"a": 8.453, "b": 8.481, "c": 7.111, "beta": 126.01}, "sites": [["Ag", "4a", 0, 0.1519, 0], ["In", "4a", 0.0113, 0.3753, 0.504], ["Se", "4a", 0.1328, 0.1187, 0.746], ["S", "4a", 0.1329, 0.3884, 0.2602]], "relaxed_in": "r²SCAN+rVV10", "starting_structure": "a calculated one from the Open Quantum Materials Database", "slab": {"atoms": 32, "thickness_A": 21.3, "surface_cell": {"a": 5.99, "b": 7.11, "gamma": 114.5}}}, "ground_state": {"method": "r²SCAN+rVV10", "program": "dft", "energy_above_hull_meV_per_atom": 5, "magnetic_order": "none"}, "notes_on_the_results": {"notes": ["Relaxing moves Ag atoms by up to 1.3 Å, so the values are of a face that has rearranged, and may no longer end as it was cut.", "Another cut of this face gives 0.49 J/m², as the mean of its two sides."]}, "run_times": {"this_property": ["The learned potential PET-OMat, first guess at the structure, which DFT may not use (8 atoms): 12 s on 4 vCPUs (AMD EPYC).", "The learned potential PET-OMat, screening and relaxations of candidate slabs, 3 runs (at most 128 atoms): from 37 s (1 face) to 4.9 min (13 faces) on 16 vCPUs (AMD EPYC), summing to 6.3 min.", "r²SCAN+rVV10 single point, 20 runs (cell with vacuum): from 15 s (24 atoms, 9 k-points) to 41 s (40 atoms, 16 k-points) on 16 vCPUs, summing to 9.3 min.", "r²SCAN+rVV10 single point, 5 runs: from 18 s (8 atoms, 128 k-points) to 58 s (24 atoms, 9 k-points, cell with vacuum) on 4 vCPUs (AMD EPYC), summing to 3.2 min.", "r²SCAN+rVV10 relaxation in a fixed cell, 12 runs (16 k-points, cell with vacuum): from 33 s (24 atoms, 5 steps) to 80 s (40 atoms, 6 steps) on 16 vCPUs, summing to 9.6 min.", "r²SCAN+rVV10 single point with band energies, 6 runs (cell with vacuum): from 60 s (32 atoms, 20 k-points, bands at 29 k-points) to 94 s (40 atoms, 16 k-points, bands at 20 k-points) on 16 vCPUs, summing to 7.2 min.", "r²SCAN+rVV10 single point with band energies, 2 runs (8 atoms, bands at 1 k-point): 15 s (75 k-points) and 18 s (100 k-points) on 4 vCPUs (AMD EPYC).", "HSE06 single point with band energies (8 atoms, 75 k-points, bands at 1 k-point): 36 s on 16 vCPUs (AMD EPYC).", "HSE06 single point, 6 runs (24 atoms, 9 k-points, cell with vacuum): 6.3 to 8.0 min each on 16 vCPUs (AMD EPYC), summing to 43 min.", "Together these used 21 vCPU-hours.", "These runs were for 6 cuts of its faces together."]}}